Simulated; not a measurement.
{"formula": "Cu2CdO4", "space_group": "I4_1/a", "property": "Seebeck coefficient against doping and temperature", "of": {"carriers": "electrons"}, "method": {"name": "Boltzmann equation at a constant relaxation time, on HSE06's bands with spin–orbit coupling, as our own script fitted them to its levels and r²SCAN's", "program": "The DFT code and BoltzTraP2 26.3.1", "known_error": "In our tests on 16 doped crystals with gaps under 1 eV in r²SCAN, it missed 66 measured coefficients by 20 μV/K in the median, and nine in ten by under 70."}, "notes": ["BoltzTraP2 interpolated the bands from 75 k-points that symmetry leaves distinct, and misses further points near the edges by about 1 meV.", "Each mass is that of one parabolic band with as many electrons and the same conductivity or Seebeck coefficient.", "The values without an axis are for grains of all orientations side by side.", "While one sign of carrier conducts, the coefficient depends on how the relaxation time changes with energy, and not on its length. The second set of values has scattering in proportion to the density of states, which in doped crystals missed measurements by more, nearly always falling short, and sometimes had the wrong sign.", "The highest power factor is sought among the dopings of 10¹⁷ to 10²¹ per cm³ that give the coefficient the carriers' own sign, and leave the Fermi level within 0.5 eV of the gap.", "Doping only moves the Fermi level in the static crystal's bands, which is crude at 10²¹ per cm³. Phonon drag and polarons are left out, and whether the crystal can be so doped or so heated isn't calculated.", "The remaining notes are on the crystal's structure and ground state.", "The gap of an oxide of Zn, Cd, In or tetravalent Sn in r²SCAN is often half the real one."], "caution": "Some of these results are doubtful; see the notes after them.", "values": {"net_doping_per_cm3": [1e+18, 1e+19, 1e+20, 1e+21], "seebeck_coefficient_microvolt_per_K": {"300 K": [-574, -376, -184, -50], "600 K": [-655, -457, -262, -94], "900 K": [-703, -505, -308, -127]}, "seebeck_coefficient_with_scattering_by_density_of_states_microvolt_per_K": {"300 K": [-537, -340, -153, -29], "600 K": [-615, -417, -222, -60], "900 K": [-659, -461, -265, -85]}, "seebeck_coefficient_by_axis_microvolt_per_K": {"a": {"300 K": [-570, -372, -181, -47], "600 K": [-650, -452, -256, -88], "900 K": [-696, -498, -301, -119]}, "c": {"300 K": [-599, -401, -207, -64], "600 K": [-685, -487, -291, -118], "900 K": [-736, -538, -341, -155]}}, "conductivity_over_relaxation_time_1e18_per_ohm_m_s": {"300 K": [0.018, 0.18, 1.8, 16], "600 K": [0.017, 0.17, 1.7, 16], "900 K": [0.016, 0.16, 1.6, 15]}, "conductivity_over_relaxation_time_by_axis_1e18_per_ohm_m_s": {"a": {"300 K": [0.024, 0.24, 2.3, 20], "600 K": [0.022, 0.22, 2.2, 19], "900 K": [0.02, 0.2, 2.0, 18]}, "c": {"300 K": [0.0065, 0.065, 0.7, 9.2], "600 K": [0.0078, 0.079, 0.81, 9.6], "900 K": [0.0086, 0.087, 0.88, 9.7]}}, "undoped_seebeck_coefficient_microvolt_per_K": {"900 K": -602}, "undoped_seebeck_coefficient_with_scattering_by_density_of_states_microvolt_per_K": {"900 K": -925}, "undoped_seebeck_coefficient_by_axis_microvolt_per_K": {"a": {"900 K": -760}, "c": {"900 K": -110}}, "undoped_conductivity_over_relaxation_time_1e18_per_ohm_m_s": {"900 K": 0.00018}, "undoped_conductivity_over_relaxation_time_by_axis_1e18_per_ohm_m_s": {"a": {"900 K": 0.0002}, "c": {"900 K": 0.00013}}, "undoped_carriers_of_each_sign_per_cm3": {"900 K": 8500000000000000.0}, "fermi_level_above_the_conduction_band_bottom_eV": {"300 K": [-0.11, -0.05, 0.02, 0.19], "600 K": [-0.27, -0.15, -0.02, 0.18], "900 K": [-0.45, -0.27, -0.09, 0.16]}, "conductivity_mass_in_electron_masses": {"300 K": [1.6, 1.6, 1.6, 1.7], "600 K": [1.6, 1.6, 1.6, 1.8], "900 K": [1.7, 1.7, 1.7, 1.9]}, "seebeck_mass_in_electron_masses": {"300 K": [1.9, 1.9, 1.8, 1.7], "600 K": [1.7, 1.7, 1.7, 1.7], "900 K": [1.7, 1.7, 1.7, 1.6]}, "highest_power_factor_over_relaxation_time_1e10_W_per_m_K2_s": {"300 K": 6.3, "600 K": 16, "900 K": 25}, "doping_at_that_power_factor_per_cm3": {"300 K": 2e+20, "600 K": 4e+20, "900 K": 7e+20}, "seebeck_coefficient_at_that_power_factor_microvolt_per_K": {"300 K": -147, "600 K": -148, "900 K": -157}, "gap_of_these_bands_eV": 1.76}, "structure": {"origin_choice": 2, "cell": {"a": 5.648, "c": 9.355}, "sites": [["Cu", "8c", 0, 0, 0], ["Cd", "4b", 0, 0.25, 0.625], ["O", "16f", 0.1422, 0.0284, 0.8251]], "relaxed_in": "r²SCAN", "starting_structure": "a calculated one from the Materials Project"}, "ground_state": {"method": "r²SCAN", "program": "dft", "energy_above_hull_meV_per_atom": 0, "magnetic_order": "none"}, "notes_on_the_results": {"notes": ["The bands are r²SCAN's, corrected by a fit to HSE06's own levels at 48 k-points. Near the edges the fit misses a point that is left out of it by about 8 meV, on average.", "The bands have a gap of 1.76 eV, against a gap of 0.60 eV in r²SCAN with spin–orbit coupling.", "Within 0.3 eV of their bottom, the conduction bands have minima at Γ (one valley).", "The undoped values hang on the gap, and the coefficient above all on the assumption that electrons and holes have the same relaxation time. At 900 K they hold only for a perfect crystal, since a real one's defects can outnumber so few carriers. At 900 K the coefficient can be tens of μV/K off, since the sums count no state over 18 kT from the Fermi level. At 300 and 600 K the gap is too wide for the sums to give them."]}, "run_times": {"this_property": ["r²SCAN+SOC single point with band energies, 4 runs (14 atoms, 5×5×5 k-mesh): from 11 s (bands at 11 k-points) to 27 s (bands at 74 k-points) on 16 vCPUs (AMD EPYC), summing to 68 s.", "Gaussian-process model of a hybrid's correction to the bands, 4 runs: 1 s each on 4 vCPUs (AMD EPYC), summing to 4 s.", "HSE06+SOC single point with band energies, 4 runs (14 atoms, 3×3×3 k-mesh, light settings): from 73 s (bands at 9 k-points) to 1.7 min (bands at 12 k-points) on 16 vCPUs (AMD EPYC), summing to 5.8 min.", "BoltzTraP2, band interpolation and Boltzmann transport (14 atoms, 10 bands, 75 irreducible k-points): 4 s on 4 vCPUs (AMD EPYC).", "BoltzTraP2, band interpolation and search for valleys (14 atoms, 10 bands, 75 irreducible k-points): 2 s on 4 vCPUs (AMD EPYC).", "Together these used 1.9 vCPU-hours."]}}